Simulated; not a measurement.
{"formula": "NbCrB4", "space_group": "P6/mmm", "property": "optical response and colour of a metal", "method": {"name": "r²SCAN", "program": "dft", "known_error": "In our tests on 21 metals, its reflectance near 633 nm missed the measured one by 4 percentage points in the median, but by 19 to 28 in copper, TiN and AuAl₂, and in an earlier test by 38 in VN."}, "notes": ["The spectrum is that of independent particles, without local fields or spin–orbit coupling. The free electrons' damping isn't calculated, but taken as 0.1 eV. The transitions between bands are smeared by 0.1 eV, and their lifetimes, which would smooth peaks and dips, are left out.", "A reflectance is a flat surface's at normal incidence, and the colour is that of its mirror reflection in daylight. They and ε are means over polarisations. The film is free-standing and has that mean ε, and the sunlight is AM1.5G. The sphere is far smaller than the wavelength, and a value for a range is a mean over photon energy.", "These are the figures of the magnetic order that is given, and can change much with that order. The plasma energy and colour can be far off if the moments are false.", "The lowest plasmon is taken as the first energy at which ε₁ rises through zero with an ε₂ under 2, or under 5 if that zero is sharp. The strongest peak of energy loss can lie far higher. Over 8 eV ε₁ often grazes zero, so the plasmon can be many eV wide, and another zero could have counted. Its energy hasn't been tested against measurement.", "The remaining notes are on the crystal's structure and ground state.", "r²SCAN can give a metal moments that are too large, or that the real one lacks, and can choose the wrong order."], "structure": {"cell": {"a": 3.044, "c": 6.449}, "sites": [["Nb", "1a", 0, 0, 0], ["Cr", "1b", 0, 0, 0.5], ["B", "4h", "1/3", "2/3", 0.264]], "relaxed_in": "r²SCAN", "starting_structure": "a calculated one from the Open Quantum Materials Database"}, "values": {"unscreened_plasma_energy_of_free_electrons_eV": 3.87, "least_unscreened_plasma_energy_over_polarisations_eV": 3.53, "polarisation_of_plasmon_and_onset": "across c", "lowest_plasmon_eV": 23.54, "interband_onset_eV": null, "reflectance_percent": {"450 nm": 50, "550 nm": 52, "633 nm": 62, "650 nm": 63}, "permittivity_at_633_nm": {"ε1": -7.0, "ε2": 23}, "interband_ε2": {"0.5 eV": 54, "0.75 eV": 57, "1 eV": 56, "1.25 eV": 39, "1.5 eV": 32, "2 eV": 21, "3 eV": 14, "5 eV": 9.1}, "plasmonic_quality_−ε1/ε2_at_633_nm": 0.31, "colour_CIELAB": {"L*": 78, "a*": 5, "b*": 4, "C*": 6}, "sunlight_absorbed_by_an_opaque_piece_percent": 40, "daylight_through_a_10_nm_film_percent": 24, "width_of_hyperbolic_range_eV": 0.0, "absorption_of_a_small_sphere_in_water_um2_per_um3": {"400 to 700 nm": 14, "700 to 1350 nm": 4.0}, "mean_interband_ε2_from_800_to_2500_nm": 48}, "ground_state": {"method": "r²SCAN", "program": "dft", "energy_above_hull_meV_per_atom": 0, "magnetic_order": "antiferromagnetic"}, "notes_on_the_results": {"notes": ["The DFT code found the electrons' ground state again for the spectrum, with its own PAW datasets, at the structure that an earlier build had relaxed. The spectrum's ε₁ includes, at each photon energy, the part from the empty bands above those that are summed, and from the atoms' cores where their datasets allow that.", "The free electrons' plasma energy is 3.87 eV (4.0 across c and 3.5 along c). The plasmon is given for light polarised across c, where the crystal conducts best. That polarisation's ε₁ first rises through zero at 0.64 eV, but with an ε₂ of 54 that is too damped to count as a plasmon. The lowest zero that is sharp, or has little loss, is the plasmon at 23.54 eV.", "Up to 8 eV, the mean ε₂ of the transitions between bands has a local peak of 57 at 0.7 eV. For light polarised across c, the ε₂ of the transitions between bands is already over 1 at 0.3 eV, the lowest energy that is looked at, so no onset is given. A clear window, in which it stays under 1 just above the plasmon, is looked for only where the plasmon lies under 5 eV.", "At 633 nm, depending on the polarisation, it reflects 60% across c and 66% along c, a contrast of 6 points.", "The absorption of a small sphere of it in water has no strong, clear peak between 0.5 and 5 eV, but rises to 45 μm² per μm³ by 5 eV. The sphere's plasmon needs ε₁ near −3.5 and a small ε₂.", "From 2.46 eV to 3.95 eV, ε₁ is negative for one polarisation and positive for another, and that is the widest of several such stretches. But to count as hyperbolic it has to be larger in size than ε₂ in both, and no such range is 0.05 eV wide. Within that stretch it comes nearest at 3.04 eV, where ε is 2.1 + 14i across c and −6.8 + 15i along c."]}, "run_times": {"this_property": ["r²SCAN single point with independent-particle optics (12 atoms, 1,024 k-points, 58 empty bands, k·p interpolation between the k-points, spin-polarised): 1.9 min on 16 vCPUs (Intel Xeon)."]}}